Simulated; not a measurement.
{"formula": "Ba13Sn8Si6As22", "space_group": "I-42m", "property": "point defect", "of": {"defect": "Si vacancy", "site": ["Si", "4d", 0, 0.5, 0.25]}, "method": {"name": "r²SCAN+rVV10 supercell at one k-point, searched from several starting structures in PBEsol, corrected for its size, and set against HSE06's band edges", "program": "VASP 6.6.1, with our DFT code for the band edges and the permittivity, and pydefect 0.10.1 for the correction"}, "notes": ["At a charge of −2 or above, the vacancy's holes can bond the anions around it in many ways. So further starting structures brought those anions together, or moved one towards the empty site. The most promising new structures, if any, were also relaxed in r²SCAN+rVV10, and count where it finds them clearly lower. A still lower one isn't ruled out."], "caution": "Some of these results are doubtful; see the notes after them.", "values": {"host_band_gap_eV": 1.18, "stable_charges": [2, 1, -2, -4], "further_charges_may_be_stable": true, "transition_levels": [{"charges": "+2/+1", "above_valence_band_eV": 0.39, "below_conduction_band_eV": 0.78}, {"charges": "+1/-2", "above_valence_band_eV": 0.72, "below_conduction_band_eV": 0.45}, {"charges": "-2/-4", "above_valence_band_eV": 0.76, "below_conduction_band_eV": 0.42}], "formation_energy_with_fermi_level_at_valence_band_top_eV": {"+2": 0.8, "+1": 1.19, "0": 1.93, "-1": 2.9, "-2": 3.37, "-4": 4.88}, "formation_energy_with_fermi_level_in_mid_gap_eV": 1.78, "growth_for_these_energies": {"favours_the_defect": "most", "chemical_potentials_from_elements_at_0_K_eV": {"Si": -0.29}, "in_equilibrium_with": ["solid Ba₃Sn₂As₄ from the Materials Project", "solid BaSn₂As₂ (structure by analogy)", "solid Ba₂SiAs₄ from our own calculations"]}, "opposite_growth": {"chemical_potentials_from_elements_at_0_K_eV": {"Si": 0.0}, "in_equilibrium_with": ["elemental Si"], "adds_to_formation_energy_eV": 0.29}, "unpaired_electrons": {"+2": 0, "+1": 1, "-2": 0, "-4": 0}, "capture_of_a_carrier": {"charge_before": -1, "captures": "electron", "zero_phonon_line_eV": 0.72, "relaxation_energy_eV": null, "mean_phonon_energy_meV": null, "huang_rhys_factor": null, "classical_barrier_to_nonradiative_capture_eV": null, "emission_peak_if_radiative_eV": null, "emission_width_at_300_K_eV": null}}, "structure": {"cell": {"a": 14.488, "c": 13.624}, "sites": [["Ba", "2a", 0, 0, 0], ["Ba", "8i", 0.1675, 0.1675, 0.326], ["Ba", "16j", 0.1255, 0.367, 0.5844], ["Sn", "16j", 0.0497, 0.2279, 0.8334], ["Si", "4d", 0, 0.5, 0.25], ["Si", "8i", 0.0846, 0.0846, 0.5994], ["As", "4e", 0, 0, 0.2844], ["As", "8g", 0.1868, 0, 0.5], ["As", "8i", 0.1695, 0.1695, 0.9738], ["As", "8i", 0.1791, 0.1791, 0.6981], ["As", "16j", 0.0922, 0.3982, 0.3444]], "relaxed_in": "r²SCAN+rVV10", "starting_structure": "a measured one from the Crystallography Open Database"}, "ground_state": {"method": "r²SCAN+rVV10", "program": "our DFT code", "energy_above_hull_meV_per_atom": 0, "magnetic_order": "none"}, "notes_on_the_results": {"notes": ["Charges from +2 to −4 were calculated, in a supercell of 49 atoms whose images lie 12.3 Å apart. There, at one mean-value k-point, away from Γ, VASP relaxed 40 defect structures with PBEsol, and then, with r²SCAN+rVV10, the best at each charge that the defect held. A relaxation stops, often at its first step in the second functional, once it is predicted to gain under 4 meV more in the first or 8 meV in the second, and that gain is counted. One that runs out of steps may have up to 50 meV left. The size correction (after Kumagai and Oba) uses a static permittivity taken as 20 to 23 by axis. In our DFT code's perturbation theory with r²SCAN a polar vibration is too near zero in frequency to fix the permittivity, and that vibration is taken as real and very soft. Of two sites it is on the one that is lowest at a charge of −4, by 1.08 eV in PBEsol. Its other charges were started only there, and on another site its levels may differ.", "Aligned by the mean electrostatic potential, HSE06's valence-band top lies 0.15 eV below r²SCAN+rVV10's, and its conduction-band bottom 0.12 eV above r²SCAN+rVV10's, whose gap is 0.90 eV with the supercell's settings. These values leave out spin–orbit coupling, which narrows the ground state's gap by 0.02 eV. Unless it is said below, a deep level stays put while those edges move, so its depth changes by that edge's shift.", "The level (+1/−2) takes more than one electron at once (negative U), and there the charge 0 lies 0.01 eV higher and −1 lies 0.26 eV higher. The level (−2/−4) is where those two charges cross, but the charge −3 may be stable between them, since no state was found that holds its hole, but with a calculated band mass of 0.93 free-electron masses that would be bound too tightly for a hydrogen-like model. The charge of −2 may not be stable at all, since the state at a charge of −3 may lie lower.", "At a charge of −4, its 4 nearest As (at first 2.37 Å away) move about 0.25 Å outwards. At a charge of −2, its 4 nearest As (at first 2.37 Å away) move by up to 0.3 Å outwards and 0.4 Å inwards, and two As have formed a bond of 2.58 Å. At a charge of +1, with one unpaired electron and 46% of the atoms' spin on one Sn, one As atom nearby moves 2.1 Å, into the empty site, and then has 3 As at 2.48 Å. At a charge of +2, one As atom nearby moves 2.1 Å, into the empty site, and then has 3 As at 2.48 Å.", "At a charge of −1 the defect can capture an electron from the conduction-band bottom, which frees 0.72 eV. The energy that the atoms then give to phonons is uncertain, since before they move the captured carrier may lie partly in a band, so it isn't given, and nor is what follows from it. Any error in HSE06's gap passes into these energies. This capture is at the level (−1/−2), 0.46 eV above the valence-band top and 0.72 eV below the conduction-band bottom. That isn't among the levels above, since the state at a charge of −1 misses being stable by 0.26 eV where it comes nearest. In that state, with one unpaired electron and 56% of the atoms' spin on one Sn and one As, one As atom nearby moves 1.4 Å towards the site, and then has 2 As at 2.49 to 2.63 Å.", "These further numbers aren't settled. With a calculated band mass of 0.93 free-electron masses, a hydrogen-like model would bind the hole at a charge of −3 by roughly 0.46 eV, though it doesn't hold for so tight an orbit.", "The size correction reaches 1.9 eV, so the energy at a charge of −4 is less sure. At a charge of +1 and +2 it has in effect become As on Si's site beside a vacancy of As. No barrier to that change was calculated, so a plain vacancy may persist, with other levels. Only the nearest neighbours are listed, so longer bonds may be left out.", "The charge −2 is stable by only 0.05 eV, which is within this method's error, so it may not be stable at all.", "The remaining notes are on the crystal's structure and ground state.", "At its size, the gap in r²SCAN+rVV10 is typically 20 to 40% too narrow, by our tests, and can be under half the real one."], "on_the_method": {"known_error": "This sort of defect wasn't checked systematically, but donors' levels deeper than 0.1 eV were 0.4 eV from measured ones on average, and anion vacancies' 0.6 eV; formation energies were 0.5 eV off for Schottky and Frenkel pairs, nearly all in halides, and a like calculation of neutral oxygen vacancies was 0.8 eV off."}}, "run_times": {"this_property": ["Our DFT code, r²SCAN single point (49 atoms, 2×2×2 k-mesh): 42 s on 4 vCPUs (AMD EPYC).", "Our DFT code, r²SCAN single point (49 atoms, 3×3×3 k-mesh): 23 s on 16 vCPUs (AMD EPYC).", "Our DFT code, r²SCAN single point with band energies, 4 runs (49 atoms): from 41 s (3×3×3 k-mesh, bands at 4 k-points) to 87 s (2×2×2 k-mesh, bands at 30 k-points) on 16 vCPUs, summing to 4.3 min.", "Our DFT code, HSE06 single point with band energies (49 atoms, 4 k-points, bands at 1 k-point): 15 min on 32 vCPUs (Intel Xeon).", "Our DFT code, r²SCAN DFPT Γ-point phonons, permittivity and Born charges with their ground state (49 atoms, 3×3×3 k-mesh, further k-points of its own for the field's response): 40 min on 16 vCPUs (Intel Xeon).", "Our DFT code, r²SCAN DFPT Γ-point phonons with their ground state (49 atoms, 4×4×4 k-mesh): 44 min on 16 vCPUs (Intel Xeon).", "pydefect, finite-size charge corrections, 39 runs: 2 to 4 s each on 4 vCPUs, summing to 94 s.", "Its runs, timed or not, include those on the perfect crystal, and any on an element, but not those behind its hull of competing phases."]}}